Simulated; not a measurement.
{"formula": "BiTeI", "space_group": "P2_1/m", "property": "point defect", "of": {"defect": "Bi on Te's site"}, "method": {"name": "r²SCAN+rVV10 supercell at one k-point, searched from several starting structures in PBEsol, corrected for its size, and set against HSE06's band edges", "program": "VASP 6.6.1, with our DFT code for the band edges and the permittivity, and pydefect 0.10.1 for the correction"}, "notes": ["Charges from +3 to −1 were calculated, in a supercell of 48 atoms whose images lie 13.5 Å apart. There, at one mean-value k-point, away from Γ, VASP relaxed 17 defect structures with PBEsol, and then, with r²SCAN+rVV10, the best at each charge that the defect held. A relaxation stops, often at its first step in the second functional, once it is predicted to gain under 4 meV more in the first or 8 meV in the second, and that gain is counted. One that runs out of steps may have up to 50 meV left. The size correction (after Kumagai and Oba) uses a static permittivity of 8 to 36 by axis.", "Only the nearest neighbours are listed, so longer bonds may be left out.", "The remaining notes are on the crystal's structure and ground state.", "Without spin–orbit coupling, the gap in r²SCAN+rVV10 of a compound of Pb, Bi or Po can be far wider than the real one, as it is in PbTe and Bi₂Te₃.", "With spin–orbit coupling a gap in r²SCAN+rVV10 is usually too narrow, so it needn't be nearer the real one than the gap without."], "caution": "Some of these results are doubtful; see the notes after them.", "structure": {"cell": {"a": 6.97, "b": 4.36, "c": 7.677, "beta": 90.81}, "sites": [["Bi", "2e", 0.0129, 0.25, 0.2288], ["Te", "2e", 0.7359, 0.25, 0.9208], ["I", "2e", 0.273, 0.25, 0.5887]], "relaxed_in": "r²SCAN+rVV10", "starting_structure": "a calculated one from the Alexandria database"}, "values": {"host_band_gap_eV": 1.73, "stable_charges": [3, 0, -1], "further_charges_may_be_stable": true, "transition_levels": [{"charges": "+3/0", "above_valence_band_eV": 0.29, "below_conduction_band_eV": 1.44}, {"charges": "0/-1", "above_valence_band_eV": 0.61, "below_conduction_band_eV": 1.12}], "formation_energy_with_fermi_level_at_valence_band_top_eV": {"+3": 0.09, "+2": 0.49, "+1": 0.74, "0": 0.95, "-1": 1.56}, "formation_energy_with_fermi_level_in_mid_gap_eV": 0.7, "growth_for_these_energies": {"chemical_potentials_from_elements_at_0_K_eV": {"Bi": -0.04, "Te": -0.42}, "in_equilibrium_with": ["solid Bi₂Te₃ from the Materials Project", "solid Bi₄Te₃ from the Materials Project"]}, "unpaired_electrons": {"+3": 0, "0": 1, "-1": 0}, "capture_of_a_carrier": {"charge_before": 0, "captures": "electron", "zero_phonon_line_eV": 1.12, "relaxation_energy_eV": 0.2, "mean_phonon_energy_meV": 11, "huang_rhys_factor": 17.8, "classical_barrier_to_nonradiative_capture_eV": 1.02, "emission_peak_if_radiative_eV": 0.91, "emission_width_at_300_K_eV": 0.24}}, "ground_state": {"method": "r²SCAN+rVV10", "program": "our DFT code", "energy_above_hull_meV_per_atom": 10, "magnetic_order": "none"}, "notes_on_the_results": {"notes": ["Aligned by the mean electrostatic potential, HSE06's valence-band top lies 0.19 eV below r²SCAN+rVV10's, and its conduction-band bottom 0.07 eV above r²SCAN+rVV10's, whose gap is 1.46 eV with the supercell's settings. These values leave out spin–orbit coupling, which narrows the ground state's gap by 1.02 eV. Unless it is said below, a deep level stays put while those edges move, so its depth changes by that edge's shift.", "The level (+3/0) takes more than one electron at once (negative U), and there the charge +2 lies 0.11 eV higher and +1 lies 0.07 eV higher.", "At a charge of −1, it has 3 Bi at 3.07 Å, where Te had 3 Bi at 3.03 Å, and lies 0.3 Å off the site. At a charge of 0, with one unpaired electron and 47% of the atoms' spin on one Bi, it has 3 Bi at 3.11 to 3.16 Å and 1 I at 3.74 Å, where Te had 3 Bi at 3.03 Å, and lies 0.4 Å off the site. At a charge of +3, it has 2 Te at 2.95 Å and 1 I at 3.08 Å, where Te had 3 Bi at 3.03 Å (of which 3 Bi are now 3.77 to 4.19 Å away), and lies 1.6 Å off the site.", "At a charge of +1 it or the atoms near it can rearrange, but the best such structure that was found misses being stable by 0.07 eV where it comes nearest: it has 3 Bi at 3.12 to 3.44 Å, 1 Te at 3.15 Å and 1 I at 3.62 Å, where Te had 3 Bi at 3.03 Å, and lies 0.7 Å off the site.", "By these energies the crystal can't form from I₂ at 1000 K and 1 bar (−1.06 eV for I), so the growth that needs the least of that gas is taken, whether or not it is the best.", "At a charge of 0 the defect can capture an electron from the conduction-band bottom, which frees 1.12 eV. The atoms then move, by 4.3 amu^½ Å in mass-weighted distance, and give 0.20 eV to phonons, so the emission peaks at 0.91 eV. Of that relaxation, 0.08 eV is the correction for the cell's size, mostly for the ions' polarisation beyond it. The motion and its forces are only those within the cell. By the forces that set off that motion, the phonons' mean energy is 11 meV, and so the Huang–Rhys factor is 18. That makes the band 0.11 eV wide at half its height in the cold, and 0.24 eV at 300 K. The two states' parabolas cross 1.0 eV up, which is the classical barrier to capture without light. Any error in HSE06's gap passes into these energies. Stiff modes rule the phonons' mean energy, so the Huang–Rhys factor is a lower bound. In our tests in GaN, this method's emission peaks were 0.15 to 0.9 eV too low.", "That near the valence-band top, and at so high a charge, (+3/0) may not lie in the gap at all, given the error of the correction for the cell's size.", "With the Fermi level less than 0.16 eV below the conduction-band bottom its energy is below zero, so it would form until it had pushed the Fermi level back.", "The remaining notes are on the crystal's structure and ground state.", "The crystal lies 10 meV per atom above another structure of this formula, one from the Materials Project in space group P3m1."], "on_the_method": {"known_error": "This sort of defect wasn't checked systematically, but donors' levels deeper than 0.1 eV were 0.4 eV from measured ones on average, and anion vacancies' 0.6 eV; formation energies were 0.5 eV off for Schottky and Frenkel pairs, nearly all in halides, and a like calculation of neutral oxygen vacancies was 0.8 eV off."}}, "run_times": {"this_property": ["Our DFT code, r²SCAN single point, 2 runs (6 atoms): 10 s (48 k-points) and 14 s (168 k-points) on 4 vCPUs (Intel Xeon).", "Our DFT code, r²SCAN single point with band energies, 4 runs (6 atoms): from 11 s (105 k-points, bands at 4 k-points) to 26 s (48 k-points, bands at 95 k-points) on 4 vCPUs (Intel Xeon), summing to 65 s.", "Our DFT code, HSE06 single point with band energies (6 atoms, 48 k-points, bands at 5 k-points): 60 s on 16 vCPUs (AMD EPYC).", "Our DFT code, r²SCAN DFPT Γ-point phonons, permittivity and Born charges with their ground state (6 atoms, 72 k-points, 270-point k-mesh for the density and further k-points of its own for the field's response): 55 s on 16 vCPUs (AMD EPYC).", "pydefect, finite-size charge corrections, 26 runs: 2 to 5 s each on 4 vCPUs, summing to 93 s.", "Its runs, timed or not, include those on the perfect crystal, and any on an element, but not those behind its hull of competing phases."]}}